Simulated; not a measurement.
{"formula": "Fr2AgScCl6", "space_group": "Fm-3m", "property": "spin–orbit splittings at the band edges", "method": {"name": "r²SCAN with spin–orbit coupling", "program": "dft", "known_error": "In our tests on 11 semiconductors with no atom heavier than tellurium, r²SCAN's split-off energies were typically 5% under the measured ones (in Carrier and Wei, arXiv:cond-mat/0403409), while its gaps are usually too narrow, and its spin splittings have had only one test against measurement (Sakano et al., arXiv:1205.3005)."}, "notes": ["The bands, and so the gap, were made self-consistent with spin–orbit coupling, with no atom moved.", "The crystal has an inversion, which with time reversal keeps every level twofold, so no band's spins are split.", "The remaining notes are on the crystal's structure and ground state.", "Nearly all the compounds of Fr from which the hull is built are copies of like elements' compounds, so a missing competing phase is likelier than usual.", "r²SCAN+rVV10 puts Cu's and Ag's filled d levels too high, so such a compound's gap is typically 1 to 2 eV too narrow, and can close."], "values": {"r²SCAN_gap_without_the_coupling_eV": 3.63, "r²SCAN_gap_with_the_coupling_eV": 3.6, "valence_top_at": "L", "conduction_bottom_at": "X", "valence_spin_splitting_meV": 0, "valence_spin_splitting_coefficient_α_eV_Å": 0, "conduction_spin_splitting_meV": 0, "conduction_spin_splitting_coefficient_α_eV_Å": 0}, "structure": {"cell": {"a": 10.437}, "sites": [["Fr", "8c", 0.25, 0.25, 0.25], ["Ag", "4a", 0, 0, 0], ["Sc", "4b", 0.5, 0.5, 0.5], ["Cl", "24e", 0.2611, 0, 0]], "relaxed_in": "r²SCAN+rVV10", "starting_structure": "a guess, made by putting other elements into another crystal's structure, with its cell estimated from like compounds, by learned potentials and a fit to DFT's volumes"}, "ground_state": {"method": "r²SCAN+rVV10", "program": "dft", "energy_above_hull_meV_per_atom": 0, "magnetic_order": "none"}, "notes_on_the_results": {"notes": ["Without the coupling, neither edge is a threefold level that lies clear of the other bands, so no split-off energy is given."]}, "run_times": {"this_property": ["r²SCAN single point, 2 runs (10 atoms): 8 s (5×5×5 k-mesh) and 10 s (3×3×3 k-mesh) on 4 vCPUs (Intel Xeon).", "r²SCAN single point with band energies, 2 runs (10 atoms, 3×3×3 k-mesh): 6 s (bands at 6 k-points) and 8 s (bands at 22 k-points) on 4 vCPUs (Intel Xeon).", "r²SCAN+SOC single point with band energies (10 atoms, 3×3×3 k-mesh, with a search for the band edges over many further k-points): 29 s on 16 vCPUs (AMD EPYC).", "Together these used 9.9 vCPU-minutes."]}}